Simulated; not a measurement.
{"formula": "MgAl2Se4", "space_group": "I-4", "property": "electronic permittivity and Born charges", "method": {"name": "HSE06 perturbation theory, with the ions held, on the structure from r²SCAN+rVV10", "program": "dft", "known_error": "In our tests of HSE06 on 19 crystals without moments, the electronic permittivity was typically 2% from the measured one, and at worst 35% too low."}, "notes": ["The indices and the reflectance, at normal incidence, hold well below the gap and above the vibrations, and the polarisability is by Clausius and Mossotti's relation. A single permittivity is a mean over directions, and the single index and the reflectance follow from the mean electronic permittivity. The principal indices are listed lowest first, and the birefringence is their spread.", "Tensors have x along a and y in the plane of a and b, and a Born tensor is that of the atom at its site's listed position, with a row for each direction of the field. An element's sites are numbered in the structure's order.", "The structure's stability wasn't tested in HSE06.", "The remaining notes are on the crystal's structure and ground state.", "The gap in r²SCAN+rVV10 is typically 20 to 30% too narrow, by our tests."], "caution": "Some of these results are doubtful; see the notes after them.", "values": {"electronic_permittivity": 4.97, "refractive_index": 2.23, "principal_refractive_indices": [2.22, 2.22, 2.25], "birefringence": 0.031, "reflectance_below_the_gap": 0.145, "electronic_polarisability_Å3_per_formula_unit": 23.9, "electronic_permittivity_tensor": [[4.93, 0, 0], [0, 4.93, 0], [0, 0, 5.06]], "born_charges_e": [{"site": "Mg", "mean": 2.02, "tensor": [[2.13, -0.25, 0], [0.25, 2.13, 0], [0, 0, 1.81]]}, {"site": "Al1", "mean": 2.49, "tensor": [[2.44, 0.5, 0], [-0.5, 2.44, 0], [0, 0, 2.6]]}, {"site": "Al2", "mean": 2.43, "tensor": [[2.31, -0.3, 0], [0.3, 2.31, 0], [0, 0, 2.68]]}, {"site": "Se", "mean": -1.74, "tensor": [[-1.87, -0.27, -0.53], [-0.3, -1.57, 0.27], [-0.52, 0.27, -1.77]]}]}, "structure": {"cell": {"a": 5.733, "c": 10.701}, "sites": [["Mg", "2a", 0, 0, 0], ["Al", "2b", 0, 0, 0.5], ["Al", "2c", 0, 0.5, 0.25], ["Se", "8g", 0.2341, 0.2389, 0.6343]], "relaxed_in": "r²SCAN+rVV10", "starting_structure": "a calculated one from the Alexandria database"}, "ground_state": {"method": "r²SCAN+rVV10", "program": "dft", "energy_above_hull_meV_per_atom": 0, "magnetic_order": "none"}, "notes_on_the_results": {"notes": ["Those differ slightly, which adds to the error of any difference between the runs, and can by itself fail a check.", "The field's first k-mesh was too coarse, so HSE06's response is from a finer one."]}, "run_times": {"this_property": ["HSE06 single point (7 atoms, 16 k-points): 10 s on 16 vCPUs (Intel Xeon).", "HSE06 DFPT permittivity and Born charges with their ground state (7 atoms, 16 k-points): 2.7 min on 16 vCPUs (Intel Xeon).", "HSE06 DFPT permittivity and Born charges with their ground state (7 atoms, 4×4×4 k-mesh, further k-points of its own for the field's response): 52 s on 16 vCPUs (AMD EPYC).", "Together these used 59 vCPU-minutes."]}}